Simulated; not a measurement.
{"material": "amorphous Ge₂₁Te₄₆S₂₅Se₈", "family": "selector and phase-change alloys", "design": {"base": "Te", "second": "Se", "second_percent": 8, "third": "Ge", "third_percent": 21, "fourth": "S", "fourth_percent": 25}, "nominal_atomic_percent": {"Ge": 21.0, "S": 25.0, "Se": 8.0, "Te": 46.0}, "method": "One cell of this glass, which learned potentials quenched from the melt and DFT then relaxed. One cell's values scatter about the glass's. The melts were cooled under a load, which was chosen to bring six trial glasses near their measured densities. So fast a quench leaves more disorder than a real glass has, and the composition may really crystallise or unmix. VASP then calculated the cells in r²SCAN+rVV10 at one k-point, without spin. A cell counts as relaxed if no force is over 0.15 eV/Å. A learned potential proposes how the ions follow a strain or a field, and directions in which it slides are pinned. That can leave one cell's modulus a fifth too high. The moduli are Voigt's averages, an upper bound. Neighbours are counted within 0.4 Å of the sum of their covalent radii but not across four-membered rings, and their means are over the atoms. The mean bond length averages each kind of bond's median. The formation energy is from the elements' crystals and molecules, whose runs had their own cutoff and k-meshes, with no correction. The electrons' responses are plain r²SCAN's. The spectrum is of independent electrons on a finer mesh, with the empty bands raised by HSE06's shift. Tauc's line is fitted where α is 100,000 to 400,000 per cm. The index is at 1550 nm, from that spectrum alone. The index leaves out the defects' absorption, below the Tauc gap or under 0.25 eV in r²SCAN. A nearly gapless cell's index can be a fifth from the others'.", "check_against_measurements": {"summary": "Against measurements on chalcogenide films and glasses, this method's mean error, and its root-mean-square error in a change, were: density 3% low and 4% (32 cases, and 1 with no value); Young's modulus 14% low and 20% (32 cases); index 7% high and 11% (18 cases); dielectric constant κ 4% high and 24% (8 cases, and 2 with no value); Tauc gap 22% low and 29% (27 cases). Over amorphous materials of all sorts, they were 1% high and 2% for 50 bond lengths, and 1% high and 13% for 53 coordination numbers. Between like materials the Tauc gap did no better than predicting no change. There were too few cases to judge dielectric constant κ. No formation energy or thermal conductivity was compared.", "properties": {"density": {"bar": "met", "least_change_taken_as_resolved": "10%"}, "Young's modulus": {"bar": "missed, with an error in a change of 20%, against a bar of 13% and 44% for predicting no change", "least_change_taken_as_resolved": "22%"}, "refractive index": {"bar": "missed, with an error in a change of 11%, against a bar of 3.5% and 22% for predicting no change", "least_change_taken_as_resolved": "13%"}, "mean bond length": {"bar": "missed, with an error in a change of 2.7% among films, against a bar of 2% and 22% for predicting no change", "least_change_taken_as_resolved": "4%"}, "mean coordination number": {"bar": "missed, with an error in a change of 13% (15% among films), against a bar of 10% and 69% for predicting no change", "least_change_taken_as_resolved": "17%"}}, "failed": {"Tauc gap, between like materials": "an error in a change of 29%, against a bar of 9% and 24% for predicting no change"}}, "atoms_in_the_cell": {"Ge": 21, "S": 25, "Se": 8, "Te": 46}, "density_g_per_cm3": 4.596, "youngs_modulus_gpa": 20.977, "mean_coordination": 2.54, "mean_bond_length_angstrom": 2.514, "formation_energy_ev_per_atom": -0.08, "refractive_index": 3.339, "tauc_gap_ev": 1.011, "bulk_modulus_gpa": 15.699, "shear_modulus_gpa": 8.212, "hse06_gap_between_levels_at_gamma_ev": 1.253, "failures": ["It gave no response to a field. The electrons didn't reach self-consistency."], "structure_from_the_learned_potential": {"cubic_cell_side_angstrom": 14.564, "positions_angstrom": {"Ge": [[3.1, 3.353, 1.761], [12.677, 11.975, 7.681], [7.161, 3.144, 10.046], [11.886, 9.565, 5.259], [1.956, 1.278, 13.539], [5.988, 10.714, 13.877], [12.771, 0.549, 13.508], [5.613, 1.67, 7.51], [8.315, 1.572, 1.746], [9.257, 1.025, 12.658], [9.472, 9.77, 13.795], [3.84, 13.146, 12.1], [11.368, 13.739, 10.445], [9.925, 12.432, 5.554], [2.273, 5.772, 3.909], [13.903, 0.498, 8.558], [7.266, 7.544, 0.867], [6.711, 12.757, 7.023], [6.461, 14.151, 0.018], [11.775, 9.561, 1.726], [2.58, 1.369, 10.044]], "S": [[0.354, 1.589, 10.198], [2.904, 1.265, 0.989], [11.169, 11.796, 9.325], [12.278, 14.082, 0.887], [9.894, 10.69, 1.212], [5.494, 8.632, 14.479], [8.896, 7.617, 13.886], [6.129, 1.509, 1.118], [9.827, 10.235, 5.84], [5.632, 4.814, 9.89], [9.24, 13.973, 11.115], [8.79, 13.635, 7.07], [11.2, 2.032, 12.951], [3.22, 2.302, 11.994], [9.141, 12.873, 3.522], [5.287, 14.37, 6.33], [11.762, 0.879, 9.077], [6.447, 1.124, 9.498], [12.762, 10.574, 3.447], [8.809, 14.371, 0.07], [7.929, 11.093, 12.853], [12.922, 13.427, 12.039], [13.257, 9.892, 7.03], [14.509, 12.887, 8.589], [5.765, 14.299, 12.486]], "Se": [[12.116, 13.265, 5.782], [4.225, 10.816, 12.265], [1.139, 3.915, 2.977], [14.395, 2.294, 13.683], [0.374, 5.576, 14.237], [3.308, 13.652, 9.83], [1.841, 13.487, 13.334], [5.795, 12.221, 1.178]], "Te": [[1.547, 13.098, 2.663], [6.556, 5.059, 0.903], [7.893, 8.593, 3.172], [2.862, 9.899, 8.478], [7.543, 7.869, 7.45], [12.419, 5.737, 13.636], [7.794, 3.189, 12.556], [6.018, 11.825, 9.317], [12.347, 4.505, 7.431], [0.699, 7.915, 11.665], [13.394, 10.123, 14.266], [4.968, 9.11, 6.309], [3.503, 4.978, 14.369], [8.481, 0.623, 4.19], [10.199, 7.669, 8.646], [6.843, 6.394, 11.312], [12.825, 4.77, 11.056], [3.045, 6.618, 10.922], [3.173, 9.567, 3.694], [0.775, 7.289, 5.38], [10.916, 2.763, 5.543], [11.487, 7.003, 2.172], [4.32, 4.995, 5.344], [7.693, 6.341, 4.676], [6.314, 11.159, 5.022], [7.94, 9.907, 9.445], [9.582, 5.886, 10.747], [7.315, 3.077, 6.162], [14.346, 1.427, 6.186], [11.503, 9.799, 12.222], [13.497, 0.619, 2.655], [4.935, 2.912, 3.621], [0.825, 8.025, 0.753], [3.429, 7.238, 2.042], [8.9, 4.106, 8.358], [3.318, 2.877, 8.004], [2.435, 7.214, 8.169], [12.116, 3.087, 3.127], [11.494, 7.006, 4.968], [13.362, 7.085, 9.678], [1.482, 12.236, 5.279], [2.129, 10.733, 1.261], [0.751, 10.397, 10.468], [2.26, 0.191, 6.164], [9.174, 4.003, 1.571], [0.296, 4.617, 6.401]]}}, "structure_relaxed_by_dft": {"cubic_cell_side_angstrom": 14.72, "positions_angstrom": {"Ge": [[3.079, 3.444, 1.703], [12.805, 12.14, 7.81], [7.352, 3.029, 10.212], [11.881, 9.885, 5.309], [1.98, 1.217, 13.717], [6.161, 10.838, 13.94], [12.912, 0.466, 13.694], [5.688, 1.648, 7.66], [8.688, 1.882, 1.644], [9.401, 0.803, 12.828], [9.636, 9.782, 13.867], [4.01, 13.33, 12.29], [11.518, 13.861, 10.561], [10.028, 12.771, 5.638], [2.04, 5.867, 3.72], [14.093, 0.461, 8.681], [7.258, 7.632, 0.764], [6.77, 12.908, 7.005], [6.695, 14.322, 0.046], [11.907, 9.783, 1.79], [2.607, 1.339, 10.246]], "S": [[0.381, 1.528, 10.357], [3.042, 1.338, 0.952], [11.312, 11.919, 9.455], [12.513, 14.167, 0.952], [9.934, 10.713, 1.183], [5.534, 8.772, 14.521], [8.956, 7.646, 14.023], [6.376, 1.4, 1.295], [9.81, 10.56, 5.79], [5.78, 4.647, 10.188], [9.372, 14.115, 11.101], [8.834, 13.786, 7.224], [11.306, 1.917, 13.137], [3.21, 2.306, 12.185], [9.579, 13.441, 3.552], [5.355, 14.566, 6.364], [11.958, 0.871, 9.24], [6.612, 1.023, 9.586], [12.757, 10.923, 3.524], [8.974, 14.259, 14.669], [8.106, 11.105, 12.872], [12.973, 13.462, 12.24], [13.255, 10.048, 7.1], [14.66, 12.989, 8.736], [5.838, 14.577, 12.698]], "Se": [[12.25, 13.501, 5.966], [4.364, 10.99, 12.366], [1.009, 3.963, 2.745], [14.557, 2.201, 13.815], [0.333, 5.916, 14.368], [3.38, 13.803, 10.03], [2.012, 13.566, 13.572], [5.969, 12.326, 1.088]], "Te": [[1.916, 13.372, 2.864], [6.633, 5.095, 0.851], [8.062, 8.519, 3.067], [3.108, 9.828, 8.334], [7.567, 7.988, 7.5], [12.607, 5.534, 13.86], [7.975, 2.996, 12.75], [5.959, 11.849, 9.202], [12.313, 4.477, 7.429], [1.42, 7.745, 11.632], [13.487, 10.483, 14.564], [5.468, 9.122, 6.111], [3.606, 5.121, 14.513], [8.579, 0.876, 4.194], [10.408, 8.044, 9.939], [6.962, 6.161, 11.688], [12.992, 4.999, 11.142], [3.055, 6.25, 10.047], [2.856, 9.541, 3.907], [0.251, 7.31, 4.918], [10.815, 2.583, 5.462], [11.902, 7.236, 2.254], [3.817, 5.079, 5.473], [7.205, 6.284, 4.407], [6.442, 11.423, 4.896], [7.866, 9.878, 9.586], [9.742, 5.612, 11.171], [7.248, 3.234, 6.338], [14.552, 1.476, 6.354], [11.74, 9.305, 12.346], [13.679, 0.658, 2.669], [4.785, 3.139, 3.676], [0.769, 8.515, 0.596], [3.364, 7.317, 1.961], [8.99, 4.189, 8.501], [3.387, 2.819, 8.22], [1.984, 7.334, 7.608], [12.142, 2.972, 3.095], [11.377, 7.362, 4.984], [13.642, 7.534, 10.203], [1.463, 12.379, 5.395], [2.466, 10.956, 1.568], [1.178, 10.284, 10.324], [2.25, 0.173, 6.331], [8.779, 4.607, 2.685], [0.057, 4.812, 6.344]]}}, "run_times": ["melt and quench on a learned NEP in LAMMPS, and an anneal on PET-MAD-S 1.6, 6 runs (100 atoms): 964 to 1,118 s each on 4 vCPUs (AMD EPYC).", "r²SCAN+rVV10 relaxation in VASP, 6 runs (100 atoms): 718 to 2,105 s each on 16 vCPUs (AMD EPYC, Intel Xeon).", "r²SCAN response to a field in VASP, with no result, 2 runs: 8,545 to 8,739 s each on 16 vCPUs (AMD EPYC).", "r²SCAN+rVV10 elastic constants in VASP, 6 runs (100 atoms): 1,000 to 1,912 s each on 16 vCPUs (AMD EPYC, Intel Xeon).", "HSE06 levels in VASP, 4 runs (100 atoms): 241 to 284 s each on 16 vCPUs (AMD EPYC).", "r²SCAN optical spectrum in VASP, 4 runs (100 atoms): 415 to 858 s each on 16 vCPUs (AMD EPYC, Intel Xeon).", "r²SCAN response to a field in VASP, 2 runs (100 atoms): 1,462 to 1,803 s each on 16 vCPUs (Intel Xeon).", "r²SCAN+rVV10 force constants in VASP, 2 runs (100 atoms): 677 to 791 s each on 16 vCPUs (AMD EPYC)."]}